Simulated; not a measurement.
{"formula": "MgNb2O4", "space_group": "Pbcm", "property": "surface energy and band edges", "of": {"face": "(0 1 1)", "terminations": ["Nb, with 2 O at 0.63 Å beneath it as cut", "2 O, with MgNb at 0.65 Å beneath it as cut"]}, "method": {"name": "r²SCAN on a slab, with HSE06 for the band edges that are marked so", "program": "dft", "known_error": "In our tests on ten faces, ionisation energies were on average 0.4 eV off in HSE06 and 0.8 in r²SCAN, and up to 1.1 and 1.7 too low (MgO), and seven faces' affinities 0.3 and 0.4 eV off on average, and up to 0.9 and 1.2; the surface energy is untested."}, "notes": ["The band edges given are the crystal's own.", "The surface stress is rough: in our test on one face of a metal, it went from 0.8 to 1.9 N/m with the mesh and the thickness.", "The slab's two sides differ, so its energy and stress are their means, and any pair of numbers is in the order of the terminations.", "The slab is bare and stoichiometric. A learned potential (PET-OMat) chose its cut and starting positions, from which r²SCAN relaxed it, with its middle held. A reconstruction may have been missed.", "The remaining notes are on the crystal's structure and ground state.", "The crystal lies 37 meV per atom above another structure of this formula, one from our own calculations in space group Pnnm.", "The gap in r²SCAN is typically 20 to 30% too narrow, by our tests."], "caution": "Some of these results are doubtful; see the notes after them.", "values": {"mean_surface_energy_J_per_m2": 2.23, "ionisation_energy_eV": [3.34, 4.51], "electron_affinity_eV": [1.85, 3.03], "ionisation_energy_hse06_eV": [3.58, 4.71], "electron_affinity_hse06_eV": [1.57, 2.69], "work_function_eV": [2.8, 3.98], "mean_tensile_surface_stress_averaged_over_directions_N_per_m": 2.0, "outer_atoms_move_out_from_slab_middle_A": [{"Nb": -0.02}, {"O": {"least": -0.15, "greatest": 0.27}}]}, "structure": {"cell": {"a": 4.997, "b": 11.007, "c": 5.773}, "sites": [["Mg", "4d", 0.1876, 0.0034, 0.25], ["Nb", "4c", 0.344, 0.25, 0], ["Nb", "4d", 0.1603, 0.7443, 0.25], ["O", "4d", 0.477, 0.866, 0.25], ["O", "4d", 0.4948, 0.1298, 0.25], ["O", "8e", 0.0082, 0.1267, 0.5032]], "relaxed_in": "r²SCAN", "starting_structure": "a guess, made by putting other elements into another crystal's structure, and relaxing or resizing it with learned potentials", "slab": {"atoms": 84, "thickness_A": 15.3, "surface_cell": {"a": 5.0, "b": 12.43, "gamma": 90.0}}}, "ground_state": {"method": "r²SCAN", "program": "dft", "energy_above_hull_meV_per_atom": 37, "magnetic_order": "none"}, "notes_on_the_results": {"notes": ["The slab has no gap, because its faces have states of their own or charge passes between them. Moments or a larger reconstruction could open a gap and lower the energy.", "HSE06 was run on a mesh that is coarse for a slab with no gap, so its band edges are less sure.", "The cut breaks 16.1 Nb–O (2.07 to 2.18 Å), 12.9 Nb–Nb (2.87 to 2.90 Å) and 6.4 Mg–O (2.19 to 2.24 Å) bonds per nm², for the two new faces together.", "Another cut of this face gives 2.05 J/m².", "Another cut of this face gives 2.17 J/m²."]}, "run_times": {"this_property": ["The learned potential PET-OMat, first guess at the structure, which DFT may not use (28 atoms): 8 s on 4 vCPUs (Intel Xeon).", "The learned potential PET-OMat, screening and relaxations of candidate slabs, 4 runs: from 2.0 min (at most 128 atoms, 1 face) to 11 min (at most 128 atoms, 12 faces) on 16 vCPUs (AMD EPYC), summing to 22 min.", "r²SCAN relaxation in a fixed cell, 18 runs (cell with vacuum): from 9 s (28 atoms, 12 k-points, 6 steps) to 3.0 min (84 atoms, 24 k-points, 6 steps) on 16 vCPUs, summing to 21 min.", "r²SCAN single point, 28 runs: from 7 s (28 atoms, 120 k-points) to 3.7 min (140 atoms, 50 k-points, cell with vacuum) on 16 vCPUs, summing to 31 min.", "r²SCAN single point, 2 runs (28 atoms): 13 s (12 k-points, cell with vacuum) and 14 s (50 k-points) on 4 vCPUs (AMD EPYC).", "r²SCAN single point with band energies, 6 runs (cell with vacuum): from 38 s (56 atoms, 30 k-points, bands at 28 k-points) to 8.4 min (140 atoms, 50 k-points, bands at 18 k-points) on 16 vCPUs, summing to 20 min.", "r²SCAN single point with band energies, 2 runs (28 atoms, bands at 1 k-point): 12 s (30 k-points) and 17 s (64 k-points) on 4 vCPUs (AMD EPYC).", "HSE06 single point with band energies (28 atoms, 64 k-points, bands at 2 k-points): 67 s on 16 vCPUs (AMD EPYC).", "HSE06 single point, 7 runs (cell with vacuum): from 30 s (28 atoms, 12 k-points) to 6.8 min (84 atoms, 8 k-points) on 16 vCPUs (AMD EPYC), summing to 26 min.", "Together these used 33 vCPU-hours.", "These runs were for 7 cuts of its faces together."]}}